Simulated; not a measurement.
{"formula": "NiRhTaO6", "space_group": "P4_2nm", "property": "band gap", "method": {"name": "HSE06, without phonons or spin–orbit coupling", "program": "dft", "known_error": "In our tests on 44 magnetic insulators of 3d metals, HSE06 missed the measured gap, mostly an edge of absorption, by 0.7 eV on average, and was usually too wide."}, "notes": ["Whether the gap is direct is judged in the zone of the magnetic cell, which is twice as large as the crystal's primitive cell and folds its bands.", "Spin–orbit coupling, which is left out, may change this gap.", "An atomic sphere holds only a third to three quarters of a 4d or 5d ion's spin.", "The remaining notes are on the crystal's structure and ground state.", "The magnetic orders were compared without spin–orbit coupling, which is strong on Rh, and can change which is lowest.", "r²SCAN+U can choose the wrong magnetic order, or give one to a crystal that really has none."], "caution": "Some of these results are doubtful; see the notes after them.", "structure": {"cell": {"a": 4.615, "c": 9.118}, "sites": [["Ni", "2a", 0, 0, 0], ["Rh", "2a", 0, 0, 0.3345], ["Ta", "2a", 0, 0, 0.6662], ["O", "4c", 0.1942, 0.1942, 0.5011], ["O", "4c", 0.1971, 0.1971, 0.1715], ["O", "4c", 0.207, 0.207, 0.8279]], "relaxed_in": "r²SCAN+U (U = 2.4 eV on Ni)", "starting_structure": "a calculated one from the Alexandria database"}, "values": {"band_gap_eV": 1.16, "gap_type": "direct", "least_direct_gap_eV": 1.16, "band_gap_with_spin_orbit_eV": null, "sizes_of_the_largest_moments_within_atomic_spheres_μB": {"Ni": 1.66, "Rh": 0.9, "O": 0.13}}, "ground_state": {"method": "r²SCAN+U", "program": "dft", "energy_above_hull_meV_per_atom": 77, "band_gap_eV": 0.35, "band_gap_with_spin_orbit_eV": 0.33, "magnetic_order": "antiferromagnetic"}, "notes_on_the_results": {"notes": ["HSE06 can hold up moments and open a false gap in a compound of a 4d or 5d metal that is really a metal, as many ruthenates and molybdates are.", "HSE06 with spin–orbit coupling isn't set up here for magnets. The change that the coupling makes in r²SCAN+U would leave a gap of 1.15 eV, but what it does to this partly filled shell there needn't hold in HSE06."]}, "run_times": {"this_property": ["HSE06 single point with band energies (36 atoms, 32 k-points, bands at 5 k-points, spin-polarised): 1.8 min on 32 vCPUs (AMD EPYC)."]}}